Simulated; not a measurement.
{"formula": "Pt5Ge2", "space_group": "P4/mmm", "property": "Bader charges", "method": {"name": "r²SCAN, with Bader's analysis of the density", "program": "our DFT code", "known_error": "In our tests on over 100 crystals, our DFT code's and VASP's mean charges of an element differed by 0.01 e in the median, and by about 0.3 e at most, in perchlorates, where our DFT code's match a calculation with all the electrons."}, "notes": ["A Bader charge is not an oxidation state: in a salt it's usually smaller, and in an alloy it also counts how the atoms share the space.", "Our own script averages the atoms' charges, and gives any maximum of the density on a bond between two like atoms of a non-metal or metalloid to those atoms.", "Electrons between the atoms, as in an electride, count as an atom's unless the density has a maximum there.", "The values leave out spin–orbit coupling."], "caution": "The crystal's structure or ground state is in some doubt; see the notes after the results.", "values": {"mean_charges_e": {"Pt": -0.33, "Ge": 0.82}, "mean_basin_volumes_Å3": {"Pt": 17.5, "Ge": 11.5}}, "structure": {"cell": {"a": 3.941, "c": 7.107}, "sites": [["Pt", "1a", 0, 0, 0], ["Pt", "4i", 0, 0.5, 0.2794], ["Ge", "1b", 0, 0, 0.5], ["Ge", "1c", 0.5, 0.5, 0]], "relaxed_in": "r²SCAN", "starting_structure": "a calculated one from the Alexandria database"}, "ground_state": {"method": "r²SCAN", "program": "our DFT code", "energy_above_hull_meV_per_atom": 59, "magnetic_order": "none"}, "notes_on_the_results": {"notes": ["The remaining notes are on the crystal's structure and ground state.", "Another structure of this formula, one from OQMD in space group C2/c, lies 55 meV per atom below the crystal."]}, "run_times": {"this_property": ["Our DFT code, r²SCAN single point with Bader charges (7 atoms, 810 k-points): 21 s on 4 vCPUs (AMD EPYC)."]}}